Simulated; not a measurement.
{"defect": "N in place of O", "place": "8.8 Å from the electrode's outer plane at interface 1, in the amorphous Al₂O₃", "stack": "amorphous Al₂O₃ between TaN(001) electrodes with 4.8 more O per nm²", "series": ["N in place of O, in a stack of amorphous Al₂O₃ between TaN(001) electrodes with 4.8 more O per nm², by its depth", "Impurities in place of O in the middle of the oxide, in a stack of amorphous Al₂O₃ between TaN(001) electrodes with 4.8 more O per nm², by the element", "N in place of O in the middle of the oxide, for amorphous Al₂O₃ between electrodes, by the electrode"], "model": "The clean cell has 327 atoms and an area of 126 Å², with sides of 11.2 and 11.2 Å. It repeats the electrode and the oxide with no vacuum, so it's a shorted capacitor with two interfaces, whose outer planes of metal are 19.5 Å apart. The electrode is 5 atomic planes of stoichiometric rock-salt TaN(001). It has r²SCAN's lattice. The oxide has 6 O atoms beyond its formula for each interface. So thin a glass lies partly in layers along the electrodes. In r²SCAN this glass's bands lie about 0.4 eV higher in its middle than near its faces, which a charged defect feels, and which the given edges average out. The learned potential PET-MAD melted the oxide and cooled it over 19 ps to its bulk's density, with springs that kept the electrode whole and the layers from mixing. r²SCAN took the lowest of 3 such stacks, tried 28 local disturbances on it (none of the last round lowered it by over 0.06 eV), and relaxed its atoms and period. It is one model, and a real interface has many structures. A barrier comes from a straight line through the oxide's inner potentials, extended towards the metal, though in a glass they can bend. ", "method": "Plane-wave PAW DFT, with waves that fade out about a cutoff of 510 eV and end at 561, a shifted 2×2×1 k-mesh and 0.2 eV of Gaussian smearing, extrapolated to none. The meta-GGA r²SCAN and the screened hybrid HSE06 each relaxed all the atoms, and the meta-GGA LAK is a single point on r²SCAN's structures. Each functional's last run had a search for lower electronic states, and a free spin unless a note says otherwise. A hybrid gives the oxide the widest gap of these, and is the least suited to the metal. The learned potential PET-MAD relaxed 16 starts at this site. r²SCAN relaxed 2 of the resulting forms, and then the lowest with its ions moved as for a higher and a lower charge. HSE06 began from r²SCAN's lowest, from any near rival of another charge, and with those moves if a level lay near the Fermi level. Before r²SCAN's lowest form was chosen, another learned potential relaxed 64 distortions of the best so far, and r²SCAN relaxed 3 of the new forms that it gave. The lattice is the clean stack's. Every formation energy includes r²SCAN's step to a 4×4×1 mesh, which is +0.02 eV. The oxide's band edges are its bulk's in the same functional, lined up by the potential at its inner atoms. A glass's lie in the tails of its bands. The cell is neutral, so any charge on the defect comes from the electrodes, whose Fermi level sets it. Every value is for this cell's 8.0 × 10¹³ defects per cm², with no correction to a lone defect. Inside the oxide that density favours smaller charges, lowers a positive defect's levels and raises a negative one's. No value has vibrations or temperature.", "known_errors": "Against 10 measured barriers for electrons, in stacks with stoichiometric interfaces, HSE06 was 1.34 eV off on average (42% of their size), mostly too low. That failed our check, as it did no better between like cases than predicting no change. Against 8 measured barriers for electrons, in stacks with oxidised interfaces, HSE06 was 0.80 eV off on average (25% of their size), mostly too low. That failed our check, as it did no better between like cases than predicting no change. A defect's shift of the barrier had the measured sign in 9 of 9 cases in HSE06, as a median over sites, though 7 of those medians were under 0.1 eV. No formation energy or size of a shift was checked. Where this model's barriers differ from a real gate's, a defect inside the oxide can take another charge there, and its energy differs by about its charge times that. In r²SCAN, doubling the cell's area (at one k-point) lowered the formation energies of charged defects inside the oxide by 0.07 to 0.21 eV in HfO₂ (four cases, averaging 3.5% of their mean size) and by 0.4 to 0.5 eV in SiO₂ (three, 23%). It moved two in amorphous Al₂O₃ by −0.1 and +0.7 eV, the second of which had rebuilt the small cell's glass, and two at an interface by up to 0.06 eV. A harder search, from other random starts, agreed within 0.02 eV in 22 of 23 sampled cases, and lowered one O vacancy in a glass by 1.4 eV (23%). Both used only PET-MAD. Further starts from another learned potential lowered 5 of 50 cases by over 0.1 eV, by a median of 0.4 eV (19%) and up to 4.8, and the method says whether this case had those. No search annealed, so a lower form can still be missed, above all in a glass.", "notes": ["By a continuum model that is good to about a factor of two, with a charge of −1 its periodic copies raise the formation energy by roughly 0.1 eV, against a lone defect's between the same electrodes."], "conventions": "A formation energy exchanges atoms with N₂ molecules and O₂ molecules. Edges and peaks count from the Fermi level, and the near atoms' places from the defect, with z rising through the oxide from interface 1 to 2. The barrier runs from the Fermi level to the oxide's conduction edge, and HSE06's is for its own relaxed stack. The bands' shift fades towards a far electrode because the two are shorted. A peak is one in the density of Kohn–Sham states on the oxide's atoms near the defect, between −5 and +2.8 eV, and isn't a charge transition level. An orbital of both spins that lay wholly on those atoms would count as two states. The defect's charge state counts from the clean site, and is inferred from the count of electrons, the spin and the electrode's gain of Bader electrons, where those agree. Other charge states are given if they were found within 0.7 eV in r²SCAN, or 0.35 in HSE06. The electrode's gain is a tenth to four fifths of the charge, since the oxide's polarisation offsets part of it, and its outer layer can take part.", "the_site_in_the_clean_stack_in_r²SCAN": [{"atom": "O223", "bonds_angstrom": ["Al 1.74", "Al 1.76", "Al 1.87"], "bader_charge": -1.73}], "formation_energy_eV": {"HSE06": 4.29, "LAK": 4.36, "r²SCAN": 4.29}, "inferred_charge_state": {"HSE06": "−1", "LAK": "−1", "r²SCAN": "−1"}, "agreement_of_the_functionals": {"formation_energy": "the same sign in all, with a spread of 0.07 eV, or 2% of its mean size"}, "relaxed_structure": {"HSE06": {"bonds_angstrom": {"N328": {"Al251": 1.76, "Al292": 1.82, "Al307": 1.88, "Al262": 2.06}}, "largest_move_of_a_host_atom_angstrom": {"within 5 Å": 0.45, "beyond": 0.15}, "near_atoms_angstrom": {"N328": [0.0, 0.0, 0.0], "Al251": [-0.11, 1.17, -1.31], "Al292": [-1.39, 0.29, 1.14], "Al307": [0.21, -1.86, -0.2], "Al262": [2.05, 0.17, 0.07], "O136": [1.8, 1.39, -1.26], "O288": [2.09, -1.52, -0.44], "O144": [-0.61, 1.55, 2.05], "O159": [-0.05, -1.73, -2.08], "O309": [2.07, 0.52, 1.74], "O173": [0.22, -2.3, 1.63], "O301": [-2.08, 0.04, -2.03], "O296": [-1.78, -2.29, -0.37], "O181": [-2.85, 1.01, 0.31], "O198": [-2.22, -1.05, 1.89], "O141": [-0.16, 3.02, -1.14], "Al239": [1.15, 1.93, 2.38]}}, "r²SCAN": {"bonds_angstrom": {"N328": {"Al251": 1.76, "Al292": 1.82, "Al307": 1.88, "Al262": 2.06}}, "largest_move_of_a_host_atom_angstrom": {"within 5 Å": 0.44, "beyond": 0.13}}}, "other_minima_without_the_electronic_search": {"r²SCAN": [{"eV_higher": 0.78, "bonded_to": "four Al"}]}, "electrons": {"HSE06": {"oxide_edges_nearest_the_defect_in_the_clean_stack_eV": {"valence": -3.73}, "those_edges_as_the_layer_of_defects_shifts_them_eV": {"valence": -3.16, "conduction": 2.28}, "peaks_that_it_adds_in_that_gap": [{"eV": -2.14, "state": "filled", "states_on_the_near_atoms": 1.9, "mostly_on": ["N328", "O159"]}], "bader_electrons_gained_by_the_electrode": -0.39, "bader_charges": {"N328": -2.41, "Al251": 2.53, "Al292": 2.55, "Al307": 2.58, "Al262": 2.57}, "their_changes_from_the_clean_stack": {"Al251": -0.05, "Al292": -0.02, "Al307": -0.02, "Al262": 0.0}, "spin_on_the_near_atoms_muB": 0.0, "shift_of_the_oxide's_bands_eV_by_distance_from_that_interface": {"4 Å": 0.35, "7 Å": 0.54, "10 Å": 0.56, "13 Å": 0.4, "16 Å": 0.27}}, "LAK": {"oxide_edges_nearest_the_defect_in_the_clean_stack_eV": {"valence": -3.04}, "those_edges_as_the_layer_of_defects_shifts_them_eV": {"valence": -2.49, "conduction": 1.99}, "peaks_that_it_adds_in_that_gap": [{"eV": -1.57, "state": "filled", "states_on_the_near_atoms": 1.9, "mostly_on": ["N328", "O159"]}], "bader_electrons_gained_by_the_electrode": -0.4, "bader_charges": {"N328": -2.45, "Al251": 2.55, "Al292": 2.57, "Al307": 2.6, "Al262": 2.59}, "their_changes_from_the_clean_stack": {"Al251": -0.04, "Al292": -0.02, "Al307": -0.01, "Al262": 0.0}, "spin_on_the_near_atoms_muB": 0.0, "shift_of_the_oxide's_bands_eV_by_distance_from_that_interface": {"4 Å": 0.29, "7 Å": 0.52, "10 Å": 0.54, "13 Å": 0.37, "16 Å": 0.24}}, "r²SCAN": {"oxide_edges_nearest_the_defect_in_the_clean_stack_eV": {"valence": -2.91}, "those_edges_as_the_layer_of_defects_shifts_them_eV": {"valence": -2.38, "conduction": 1.99}, "peaks_that_it_adds_in_that_gap": [{"state": "filled", "states_on_the_near_atoms": 1.9, "mostly_on": ["N328", "O159"]}], "bader_electrons_gained_by_the_electrode": -0.38, "bader_charges": {"N328": -2.43, "Al251": 2.54, "Al292": 2.56, "Al307": 2.59, "Al262": 2.58}, "their_changes_from_the_clean_stack": {"Al251": -0.04, "Al292": -0.02, "Al307": -0.01, "Al262": 0.0}, "spin_on_the_near_atoms_muB": 0.0, "shift_of_the_oxide's_bands_eV_by_distance_from_that_interface": {"4 Å": 0.29, "7 Å": 0.51, "10 Å": 0.53, "13 Å": 0.37, "16 Å": 0.23}}}, "run_times": ["search of the defect's forms with the learned potential PET-MAD (327 atoms): 311 s on 16 vCPUs (AMD EPYC).", "relaxation with r²SCAN (327 atoms): 197 s on 16 vCPUs (AMD EPYC).", "single point with r²SCAN, 2 runs (327 atoms): 277 to 877 s each on 32 vCPUs (AMD EPYC).", "relaxation with r²SCAN, 2 runs (327 atoms): 579 to 1,875 s each on 32 vCPUs (AMD EPYC 9755, Intel Xeon).", "relaxation with r²SCAN, 5 runs (327 atoms): 27 to 63 s each on one H100.", "relaxations with a learned potential, and not DFT (327 atoms): 16 s on one shared H100.", "single point with r²SCAN, 2 runs (327 atoms): 22 to 60 s each on one H100.", "single point with HSE06, 2 runs (327 atoms): 184 to 200 s each on one H200.", "relaxation with HSE06 (327 atoms): 107 s on one H200.", "relaxation with HSE06, 2 runs (327 atoms): 68 to 131 s each on one H100.", "single point with HSE06 (327 atoms): 253 s on one H100.", "single point with LAK (327 atoms): 797 s on 32 vCPUs (AMD EPYC).", "single point with LAK (327 atoms): 81 s on one H100."]}